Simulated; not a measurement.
{"formula": "HfH2S", "space_group": "R3m", "property": "spin–orbit splittings at the band edges", "method": {"name": "r²SCAN with spin–orbit coupling", "program": "dft", "known_error": "In our tests on 11 semiconductors with no atom heavier than tellurium, r²SCAN's split-off energies were typically 5% under the measured ones (in Carrier and Wei, arXiv:cond-mat/0403409), while its gaps are usually too narrow, and its spin splittings have had only one test against measurement (Sakano et al., arXiv:1205.3005)."}, "notes": ["The bands, and so the gap, were made self-consistent with spin–orbit coupling, with no atom moved.", "Coordinates of k are in the reciprocal axes of the conventional cell."], "values": {"r²SCAN_gap_without_the_coupling_eV": 0.68, "r²SCAN_gap_with_the_coupling_eV": 0.62, "valence_top_at": "near k = (0.01, 0, 1.49)", "conduction_bottom_at": "near k = (0, 0, 0.37)", "valence_spin_splitting_meV": 12, "valence_spin_splitting_coefficient_α_eV_Å": 0.38, "conduction_spin_splitting_meV": 85, "conduction_spin_splitting_coefficient_α_eV_Å": 0.25}, "structure": {"cell": {"a": 3.417, "c": 12.996}, "sites": [["Hf", "3a", 0, 0, 0], ["H", "3a", 0, 0, 0.3091], ["H", "3a", 0, 0, 0.6067], ["S", "3a", 0, 0, 0.7957]], "relaxed_in": "r²SCAN", "starting_structure": "a calculated one from the Open Quantum Materials Database"}, "ground_state": {"method": "r²SCAN", "program": "dft", "energy_above_hull_meV_per_atom": 0, "magnetic_order": "none"}, "notes_on_the_results": {"notes": ["Without the coupling, neither edge is a threefold level that lies clear of the other bands, so no split-off energy is given.", "Spins at the valence edge: the band's two branches lie 12 meV apart. The edge lies 0.017 Å⁻¹ from the zone-boundary point k = (0, 0, 1.5), where time reversal makes them meet, and 2.2 meV higher than the band there. Near that point they part by 2αk, with a linear coefficient α of 0.38 eV Å across [0 0 1] and next to nothing along it. The spins circle round the point at right angles to k, in Rashba's pattern. Their component along any one axis makes up at most 50% of their squared length, with each direction of k weighted by its splitting squared. Rashba's pattern makes up 100% of the spins' squared length, with the same weights.", "Spins at the conduction edge: the band's two branches lie 85 meV apart. The edge lies 0.181 Å⁻¹ from Γ, where time reversal makes them meet, and 26 meV lower than the band there. Near Γ they part by 2αk, with a linear coefficient α of 0.25 eV Å along [0 0 1] and next to nothing across it. The two branches carry next to no spin.", "The remaining notes are on the crystal's structure and ground state.", "At its size, the gap in r²SCAN is typically 20 to 40% too narrow, by our tests, and can be under half the real one."]}, "run_times": {"this_property": ["r²SCAN+SOC single point with band energies (4 atoms, 320 k-points, with a search for the band edges over many further k-points): 13 s on 4 vCPUs (Intel Xeon)."]}}